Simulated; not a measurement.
{"formula": "HfNi2Cu", "space_group": "I4/mmm", "property": "orbital make-up of the electronic states", "method": {"name": "r²SCAN, with Löwdin's projections of the states", "program": "our DFT code", "known_error": "In our tests on 61 crystals, our DFT code and VASP agreed within 0.05 eV on a centre and 1 point on a share nine times in ten, but another choice of orbitals often changes a share by 10 to 60% of itself, and typically moves a centre by 0.1 eV, or by 0.3 for an early metal's d and 0.7 for a metal's p."}, "notes": ["Our DFT code projects the states on free atoms' orbitals, made orthogonal by Löwdin's method, and our own script averages over energy, so counts and shares are approximate.", "A shell's centre is the mean energy of the middle 80% of its filled states, over all its element's atoms, and its marks are the means around their 10% and 90% points. Its count includes its share of the bonds, so a formally empty shell has one too.", "Energies are from the Fermi level, and states are counted down to −12 eV, or −17 for Hf 5d. A shell may have gaps between its marks, so its centre is a mean and needn't be a level. Weight in a distant band can pull a mark far out, and the centre too.", "Densities of states are of both spins, and are converged to about 5%, except beside narrow peaks and in dips. Those at the Fermi level are averaged over about 0.1 eV, so beside a steep edge they take in its tail.", "The rest of the states lies in shells that aren't named, such as most elements' outer s, or in no orbital, as between the atoms. Most metals' empty p shells aren't projected on, so their neighbours' counts and shares take in part of that weight.", "These states are calculated without spin–orbit coupling, which would split Hf 5d."], "caution": "The crystal's structure or ground state is in some doubt; see the notes after the results.", "values": {"filled_shells": {"Hf 5d": {"electrons_per_atom": 3.3, "centre_eV": -3.03, "lower_mark_eV": -5.2, "upper_mark_eV": -0.7}, "Ni 3d": {"electrons_per_atom": 8.9, "centre_eV": -2.04, "lower_mark_eV": -3.7, "upper_mark_eV": -1.1}, "Cu 3d": {"electrons_per_atom": 9.7, "centre_eV": -3.52, "lower_mark_eV": -4.5, "upper_mark_eV": -1.9}}, "states_at_the_fermi_level_per_eV_per_atom": 0.39, "mean_states_per_eV_per_atom_in_ranges_from_the_fermi_level": {"−1.5 to 0 eV": 1.17, "−0.3 to 0 eV": 0.39, "0 to 0.3 eV": 0.37, "0 to 1.5 eV": 0.52}, "shares_at_the_fermi_level_percent": {"Hf 5d": 37, "Ni 3d": 28, "Cu 3d": 6, "the rest": 29}, "states_at_the_fermi_level_per_eV_per_atom_of_its_element": {"Hf 5d": 0.58, "Ni 3d": 0.22, "Cu 3d": 0.094}}, "structure": {"cell": {"a": 3.782, "c": 7.287}, "sites": [["Hf", "2a", 0, 0, 0], ["Ni", "4d", 0, 0.5, 0.25], ["Cu", "2b", 0, 0, 0.5]], "relaxed_in": "r²SCAN", "starting_structure": "a calculated one from the Alexandria database"}, "ground_state": {"method": "r²SCAN", "program": "our DFT code", "energy_above_hull_meV_per_atom": 53, "magnetic_order": "none"}, "notes_on_the_results": {"notes": ["Within 1.5 eV of the Fermi level the density of states, per eV and atom and averaged over about 0.1 eV, is highest (2.97) at −1.35 eV. It stays above half of that from −2.78 to −1.02 eV, which reaches beyond those 1.5 eV. Within 1.5 eV of the Fermi level it is lowest (0.28) at +0.55 eV.", "The remaining notes are on the crystal's structure and ground state.", "Another structure of this formula, one built by analogy in space group Pmmn, lies 6 meV per atom below the crystal."]}, "run_times": {"this_property": ["Our DFT code, r²SCAN single point with density of states (4 atoms, 11×11×11 k-mesh, 20×20×20 k-mesh for the density of states): 56 s on 4 vCPUs (Intel Xeon)."]}}